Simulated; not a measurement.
{"material": "amorphous Al₀.₅Ti₀.₅O₁.₅N₀.₁₇ on GaN", "family": "amorphous insulators on GaN and silicon carbide", "design": {"channel": "GaN", "host": "Al", "guest": "Ti", "share": 0.5, "nitrogen": 0.1}, "what": "one periodic stack of amorphous Al₀.₅Ti₀.₅O₁.₅N₀.₁₇ and GaN(0001), with two interfaces", "formula": "Al22Ga120Ti22H18N128O74", "method": "Quenched from the melt with the learned potential PET-MAD, and partly relaxed in r²SCAN with the channel's inner planes held. The barriers use this stack's line-up, HSE06 edges for the channel, and dielectric-dependent PBE0 edges for the vibrating glass. The channel is two mirrored halves, whose backs are capped with hydrogen and face each other across a gap.", "check_against_measurements": {"summary": "Barriers for holes were compared with 18 photoemission values from three groups, mostly of simple oxides on GaN. A change of insulator within one group's values was 0.63 eV off, against 1.03 eV for predicting no change, but among the metal oxides alone it was hardly better than predicting no change. Barriers for electrons failed the same check (1.6 eV off, no better than no change), and oxynitrides, the interface's own dipole and the other properties are unchecked.", "properties": {"barrier for holes": {"bar": "missed, with an error in a change of 0.63 eV, where 0.5 was allowed and predicting no change gives 1.03", "least_change_taken_as_resolved": "0.65 eV"}}, "failed": {"barrier for electrons": "an error in a change of 1.63 eV, against a bar of 0.50 and 1.60 for predicting no change"}}, "known_limit": "Against 12 measured cases on GaN and SiC, ten of this method's conduction edges were within about 0.8 eV, as often high as low. MgO's was about 3 eV too low, and that of an oxide of Al and Ti 1.5 eV too high. So a change in the barrier for electrons between insulators was no better than predicting none.", "caveats": ["By our own rule, a cell is partly crystallised if its cations' strongest Bragg peak is over half a perfect crystal's. Glassy ones have 0.15 to 0.4 of it, and some lie between.", "The hybrid's gaps of these glasses can miss those of real films by about 2 eV either way. Silica's is 9.9 eV against a measured 8.9 (Afanas'ev and Stesmans, 2000), and MgO's barriers on GaN are 2.3 eV for holes and 0.1 for electrons, against a measured 1.2 and 2.8 (Supardan and colleagues, 2019)."], "why_null": "On GaN, this method put the conduction edge about 3 eV too low for MgO, and 1.5 eV too high for an oxide of Al and Ti, so it gives no barrier for electrons for insulators like those.", "against_photoemission": "This very pair wasn't compared. In the check's Al₀.₆₄Ti₀.₃₆O₁.₆₈ on GaN, the insulator's conduction edge over the channel's valence edge is 1.55 eV above one group's measured value, and the barrier for holes is 0.66 eV above one group's measured value. Nitrogen moves the valence edge, and this design may miss by another amount.", "quench_ps": 13.8, "partly_crystallised": false, "strongest_bragg_peak_of_the_cations": 0.23, "barriers_ev": {"electrons": null, "holes": 0.416}, "r2scan_gap_at_one_k_point_ev": 1.803, "largest_force_left_ev_angstrom": 0.108, "structure_from_learned_potential": {"lattice_angstrom": [[9.567, 5.524, 0.0], [-9.567, 5.524, 0.0], [0.0, 0.0, 45.618]], "sites_fractional": [["Ga", 0.0025, 0.5017, 0.6136], ["Ga", 0.1661, 0.8307, 0.6161], ["Ga", 0.994, 0.996, 0.6161], ["Ga", 0.1699, 0.3391, 0.6158], ["Ga", 0.3401, 0.6651, 0.6135], ["Ga", 0.3323, 0.1683, 0.6074], ["Ga", 0.5018, 0.5028, 0.6121], ["Ga", 0.6701, 0.8463, 0.6141], ["Ga", 0.4951, 0.9942, 0.6165], ["Ga", 0.6665, 0.3317, 0.6136], ["Ga", 0.8346, 0.6666, 0.6154], ["Ga", 0.8371, 0.1696, 0.6173], ["N", 0.1723, 0.6682, 0.6015], ["N", 0.33, 0.9994, 0.6013], ["N", 0.1634, 0.1663, 0.6023], ["N", 0.3351, 0.4985, 0.5989], ["N", 0.4994, 0.8346, 0.5993], ["N", 0.5011, 0.3326, 0.5993], ["N", 0.6708, 0.6749, 0.602], ["N", 0.8376, 0.0074, 0.6], ["N", 0.6631, 0.1619, 0.6023], ["N", 0.8328, 0.4998, 0.5999], ["N", 0.0009, 0.8324, 0.6015], ["N", 0.0032, 0.3353, 0.601], ["Ga", 0.1676, 0.6668, 0.5583], ["Ga", 0.3332, 0.9978, 0.5576], ["Ga", 0.1638, 0.1666, 0.5579], ["Ga", 0.3329, 0.4998, 0.5572], ["Ga", 0.5001, 0.8336, 0.5576], ["Ga", 0.5017, 0.3343, 0.5565], ["Ga", 0.6683, 0.6691, 0.5584], ["Ga", 0.8338, 0.0015, 0.558], ["Ga", 0.6665, 0.1651, 0.559], ["Ga", 0.8336, 0.5004, 0.5577], ["Ga", 0.0, 0.8332, 0.5586], ["Ga", 0.9999, 0.3329, 0.5584], ["N", 0.0, 0.5, 0.5441], ["N", 0.1667, 0.8333, 0.5441], ["N", 0.0, 0.0, 0.5441], ["N", 0.1667, 0.3333, 0.5441], ["N", 0.3333, 0.6667, 0.5441], ["N", 0.3333, 0.1667, 0.5441], ["N", 0.5, 0.5, 0.5441], ["N", 0.6667, 0.8333, 0.5441], ["N", 0.5, 0.0, 0.5441], ["N", 0.6667, 0.3333, 0.5441], ["N", 0.8333, 0.6667, 0.5441], ["N", 0.8333, 0.1667, 0.5441], ["Ga", 0.0, 0.5, 0.5012], ["Ga", 0.1667, 0.8333, 0.5012], ["Ga", 0.0, 0.0, 0.5012], ["Ga", 0.1667, 0.3333, 0.5012], ["Ga", 0.3333, 0.6667, 0.5012], ["Ga", 0.3333, 0.1667, 0.5012], ["Ga", 0.5, 0.5, 0.5012], ["Ga", 0.6667, 0.8333, 0.5012], ["Ga", 0.5, 0.0, 0.5012], ["Ga", 0.6667, 0.3333, 0.5012], ["Ga", 0.8333, 0.6667, 0.5012], ["Ga", 0.8333, 0.1667, 0.5012], ["N", 0.1667, 0.6667, 0.4872], ["N", 0.3333, 1.0, 0.4872], ["N", 0.1667, 0.1667, 0.4872], ["N", 0.3333, 0.5, 0.4872], ["N", 0.5, 0.8333, 0.4872], ["N", 0.5, 0.3333, 0.4872], ["N", 0.6667, 0.6667, 0.4872], ["N", 0.8333, 1.0, 0.4872], ["N", 0.6667, 0.1667, 0.4872], ["N", 0.8333, 0.5, 0.4872], ["N", 0.0, 0.8333, 0.4872], ["N", 1.0, 0.3333, 0.4872], ["Ga", 0.1667, 0.6667, 0.4443], ["Ga", 0.3333, 1.0, 0.4443], ["Ga", 0.1667, 0.1667, 0.4443], ["Ga", 0.3333, 0.5, 0.4443], ["Ga", 0.5, 0.8333, 0.4443], ["Ga", 0.5, 0.3333, 0.4443], ["Ga", 0.6667, 0.6667, 0.4443], ["Ga", 0.8333, 1.0, 0.4443], ["Ga", 0.6667, 0.1667, 0.4443], ["Ga", 0.8333, 0.5, 0.4443], ["Ga", 0.0, 0.8333, 0.4443], ["Ga", 1.0, 0.3333, 0.4443], ["N", 0.0, 0.5, 0.4302], ["N", 0.1667, 0.8333, 0.4302], ["N", 0.0, 0.0, 0.4302], ["N", 0.1667, 0.3333, 0.4302], ["N", 0.3333, 0.6667, 0.4302], ["N", 0.3333, 0.1667, 0.4302], ["N", 0.5, 0.5, 0.4302], ["N", 0.6667, 0.8333, 0.4302], ["N", 0.5, 0.0, 0.4302], ["N", 0.6667, 0.3333, 0.4302], ["N", 0.8333, 0.6667, 0.4302], ["N", 0.8333, 0.1667, 0.4302], ["Ga", 0.0, 0.5, 0.3873], ["Ga", 0.1667, 0.8333, 0.3873], ["Ga", 0.0, 0.0, 0.3873], ["Ga", 0.1667, 0.3333, 0.3873], ["Ga", 0.3333, 0.6667, 0.3873], ["Ga", 0.3333, 0.1667, 0.3873], ["Ga", 0.5, 0.5, 0.3873], ["Ga", 0.6667, 0.8333, 0.3873], ["Ga", 0.5, 0.0, 0.3873], ["Ga", 0.6667, 0.3333, 0.3873], ["Ga", 0.8333, 0.6667, 0.3873], ["Ga", 0.8333, 0.1667, 0.3873], ["N", 0.1667, 0.6667, 0.3733], ["N", 0.3333, 1.0, 0.3733], ["N", 0.1667, 0.1667, 0.3733], ["N", 0.3333, 0.5, 0.3733], ["N", 0.5, 0.8333, 0.3733], ["N", 0.5, 0.3333, 0.3733], ["N", 0.6667, 0.6667, 0.3733], ["N", 0.8333, 1.0, 0.3733], ["N", 0.6667, 0.1667, 0.3733], ["N", 0.8333, 0.5, 0.3733], ["N", 0.0, 0.8333, 0.3733], ["N", 1.0, 0.3333, 0.3733], ["H", 0.3333, 1.0, 0.3509], ["H", 0.1667, 0.1667, 0.3509], ["H", 0.3333, 0.5, 0.3509], ["H", 0.5, 0.8333, 0.3509], ["H", 0.6667, 0.6667, 0.3509], ["H", 0.6667, 0.1667, 0.3509], ["H", 0.8333, 0.5, 0.3509], ["H", 0.0, 0.8333, 0.3509], ["H", 1.0, 0.3333, 0.3509], ["Ga", 0.9988, 0.4945, 0.0002], ["Ga", 0.1697, 0.8284, 0.9975], ["Ga", 0.9952, 0.995, 0.9974], ["Ga", 0.1595, 0.326, 0.9989], ["Ga", 0.3354, 0.6609, 0.0028], ["Ga", 0.3315, 0.167, 0.9998], ["Ga", 0.5005, 0.4928, 0.9999], ["Ga", 0.6631, 0.8274, 0.0035], ["Ga", 0.4985, 0.9956, 0.999], ["Ga", 0.6654, 0.3291, 0.003], ["Ga", 0.8344, 0.6623, 0.0008], ["Ga", 0.8313, 0.1613, 0.9994], ["N", 0.166, 0.6609, 0.0138], ["N", 0.3324, 0.999, 0.0126], ["N", 0.1607, 0.1595, 0.0131], ["N", 0.3311, 0.4905, 0.0137], ["N", 0.4985, 0.8313, 0.0156], ["N", 0.4987, 0.3294, 0.0154], ["N", 0.6652, 0.6586, 0.0151], ["N", 0.832, 0.9959, 0.0143], ["N", 0.6649, 0.1604, 0.0136], ["N", 0.8347, 0.4966, 0.015], ["N", 0.0041, 0.8326, 0.0125], ["N", 0.9964, 0.3286, 0.0141], ["Ga", 0.1661, 0.6663, 0.0568], ["Ga", 0.3331, 0.9999, 0.056], ["Ga", 0.1655, 0.1653, 0.0562], ["Ga", 0.3331, 0.4979, 0.0568], ["Ga", 0.5, 0.8339, 0.0577], ["Ga", 0.4994, 0.3331, 0.0575], ["Ga", 0.6664, 0.6648, 0.0574], ["Ga", 0.8344, 0.0002, 0.0569], ["Ga", 0.6666, 0.165, 0.0568], ["Ga", 0.8341, 0.5001, 0.0574], ["Ga", 0.0015, 0.8343, 0.0559], ["Ga", 0.9997, 0.3328, 0.0568], ["N", 0.0, 0.5, 0.071], ["N", 0.1667, 0.8333, 0.071], ["N", 0.0, 0.0, 0.071], ["N", 0.1667, 0.3333, 0.071], ["N", 0.3333, 0.6667, 0.071], ["N", 0.3333, 0.1667, 0.071], ["N", 0.5, 0.5, 0.071], ["N", 0.6667, 0.8333, 0.071], ["N", 0.5, 0.0, 0.071], ["N", 0.6667, 0.3333, 0.071], ["N", 0.8333, 0.6667, 0.071], ["N", 0.8333, 0.1667, 0.071], ["Ga", 0.0, 0.5, 0.1139], ["Ga", 0.1667, 0.8333, 0.1139], ["Ga", 0.0, 0.0, 0.1139], ["Ga", 0.1667, 0.3333, 0.1139], ["Ga", 0.3333, 0.6667, 0.1139], ["Ga", 0.3333, 0.1667, 0.1139], ["Ga", 0.5, 0.5, 0.1139], ["Ga", 0.6667, 0.8333, 0.1139], ["Ga", 0.5, 0.0, 0.1139], ["Ga", 0.6667, 0.3333, 0.1139], ["Ga", 0.8333, 0.6667, 0.1139], ["Ga", 0.8333, 0.1667, 0.1139], ["N", 0.1667, 0.6667, 0.1279], ["N", 0.3333, 1.0, 0.1279], ["N", 0.1667, 0.1667, 0.1279], ["N", 0.3333, 0.5, 0.1279], ["N", 0.5, 0.8333, 0.1279], ["N", 0.5, 0.3333, 0.1279], ["N", 0.6667, 0.6667, 0.1279], ["N", 0.8333, 1.0, 0.1279], ["N", 0.6667, 0.1667, 0.1279], ["N", 0.8333, 0.5, 0.1279], ["N", 0.0, 0.8333, 0.1279], ["N", 1.0, 0.3333, 0.1279], ["Ga", 0.1667, 0.6667, 0.1708], ["Ga", 0.3333, 1.0, 0.1708], ["Ga", 0.1667, 0.1667, 0.1708], ["Ga", 0.3333, 0.5, 0.1708], ["Ga", 0.5, 0.8333, 0.1708], ["Ga", 0.5, 0.3333, 0.1708], ["Ga", 0.6667, 0.6667, 0.1708], ["Ga", 0.8333, 1.0, 0.1708], ["Ga", 0.6667, 0.1667, 0.1708], ["Ga", 0.8333, 0.5, 0.1708], ["Ga", 0.0, 0.8333, 0.1708], ["Ga", 1.0, 0.3333, 0.1708], ["N", 0.0, 0.5, 0.1848], ["N", 0.1667, 0.8333, 0.1848], ["N", 0.0, 0.0, 0.1848], ["N", 0.1667, 0.3333, 0.1848], ["N", 0.3333, 0.6667, 0.1848], ["N", 0.3333, 0.1667, 0.1848], ["N", 0.5, 0.5, 0.1848], ["N", 0.6667, 0.8333, 0.1848], ["N", 0.5, 0.0, 0.1848], ["N", 0.6667, 0.3333, 0.1848], ["N", 0.8333, 0.6667, 0.1848], ["N", 0.8333, 0.1667, 0.1848], ["Ga", 0.0, 0.5, 0.2277], ["Ga", 0.1667, 0.8333, 0.2277], ["Ga", 0.0, 0.0, 0.2277], ["Ga", 0.1667, 0.3333, 0.2277], ["Ga", 0.3333, 0.6667, 0.2277], ["Ga", 0.3333, 0.1667, 0.2277], ["Ga", 0.5, 0.5, 0.2277], ["Ga", 0.6667, 0.8333, 0.2277], ["Ga", 0.5, 0.0, 0.2277], ["Ga", 0.6667, 0.3333, 0.2277], ["Ga", 0.8333, 0.6667, 0.2277], ["Ga", 0.8333, 0.1667, 0.2277], ["N", 0.1667, 0.6667, 0.2418], ["N", 0.3333, 1.0, 0.2418], ["N", 0.1667, 0.1667, 0.2418], ["N", 0.3333, 0.5, 0.2418], ["N", 0.5, 0.8333, 0.2418], ["N", 0.5, 0.3333, 0.2418], ["N", 0.6667, 0.6667, 0.2418], ["N", 0.8333, 1.0, 0.2418], ["N", 0.6667, 0.1667, 0.2418], ["N", 0.8333, 0.5, 0.2418], ["N", 0.0, 0.8333, 0.2418], ["N", 1.0, 0.3333, 0.2418], ["H", 0.3333, 1.0, 0.2641], ["H", 0.1667, 0.1667, 0.2641], ["H", 0.3333, 0.5, 0.2641], ["H", 0.5, 0.8333, 0.2641], ["H", 0.6667, 0.6667, 0.2641], ["H", 0.6667, 0.1667, 0.2641], ["H", 0.8333, 0.5, 0.2641], ["H", 0.0, 0.8333, 0.2641], ["H", 1.0, 0.3333, 0.2641], ["O", 0.6624, 0.0857, 0.7029], ["Ti", 0.4518, 0.7551, 0.7356], ["O", 0.9291, 0.0571, 0.7087], ["N", 0.4897, 0.7824, 0.911], ["O", 0.4964, 0.4811, 0.9571], ["Al", 0.8141, 0.8077, 0.9464], ["O", 0.3035, 0.3037, 0.8575], ["Al", 0.5212, 0.3319, 0.9408], ["N", 0.1232, 0.2681, 0.8012], ["O", 0.5378, 0.8307, 0.8062], ["Al", 0.8326, 0.3514, 0.669], ["O", 0.9214, 0.8899, 0.7598], ["O", 0.9723, 0.4821, 0.9592], ["N", 0.2992, 0.8543, 0.817], ["Al", 0.943, 0.8794, 0.7981], ["Al", 0.5489, 0.0848, 0.7324], ["Ti", 0.2129, 0.6678, 0.8354], ["N", 0.1328, 0.3026, 0.9577], ["O", 0.8602, 0.7148, 0.8109], ["Al", 0.3429, 0.6248, 0.8926], ["O", 0.5663, 0.3154, 0.8518], ["N", 0.3882, 0.2497, 0.8028], ["Ti", 0.2056, 0.4391, 0.783], ["Ti", 0.5157, 0.6561, 0.9381], ["O", 0.8502, 0.2734, 0.8161], ["O", 0.3231, 0.2833, 0.696], ["Al", 0.956, 0.7613, 0.7408], ["Ti", 0.82, 0.4414, 0.7401], ["Al", 0.0511, 0.4909, 0.9245], ["O", 0.9459, 0.9692, 0.6542], ["Ti", 0.3667, 0.4531, 0.6778], ["O", 0.3762, 0.6726, 0.9626], ["Ti", 0.8198, 0.5081, 0.9431], ["O", 0.0478, 0.4981, 0.8586], ["Al", 0.698, 0.2725, 0.8297], ["O", 0.1614, 0.1234, 0.7521], ["O", 0.9865, 0.3229, 0.908], ["O", 0.3974, 0.0622, 0.7096], ["O", 0.9589, 0.1822, 0.8546], ["O", 0.8273, 0.6343, 0.6562], ["O", 0.419, 0.93, 0.6538], ["O", 0.6628, 0.2642, 0.7451], ["O", 0.2174, 0.3772, 0.6543], ["O", 0.6915, 0.3996, 0.803], ["O", 0.8377, 0.0067, 0.9012], ["O", 0.6986, 0.7289, 0.9157], ["Ti", 0.2785, 0.3193, 0.9353], ["Ti", 0.5388, 0.7156, 0.8335], ["Al", 0.9404, 0.3187, 0.8696], ["O", 0.5705, 0.1212, 0.8103], ["Ti", 0.4138, 0.4717, 0.7452], ["O", 0.8061, 0.5916, 0.7466], ["Ti", 0.2624, 0.1669, 0.8822], ["O", 0.1312, 0.7984, 0.6562], ["Al", 0.9734, 0.5985, 0.8714], ["O", 0.7663, 0.2899, 0.8682], ["O", 0.9543, 0.9772, 0.9559], ["O", 0.1265, 0.99, 0.8071], ["O", 0.8393, 0.4653, 0.6978], ["O", 0.6762, 0.3457, 0.6545], ["O", 0.1431, 0.1853, 0.9106], ["O", 0.0854, 0.7742, 0.7645], ["Al", 0.7354, 0.5584, 0.8234], ["Ti", 0.4649, 0.9499, 0.7939], ["O", 0.5345, 0.9311, 0.752], ["O", 0.2925, 0.6746, 0.7556], ["Ti", 0.356, 0.8092, 0.9417], ["O", 0.6652, 0.4296, 0.9147], ["O", 0.9848, 0.5036, 0.6538], ["O", 0.3913, 0.5043, 0.7851], ["O", 0.6629, 0.346, 0.9628], ["Al", 0.9734, 0.0618, 0.7464], ["O", 0.2061, 0.8048, 0.9587], ["Ti", 0.4856, 0.8202, 0.6724], ["O", 0.3189, 0.0478, 0.8643], ["Ti", 0.2416, 0.88, 0.6914], ["O", 0.1484, 0.5689, 0.8011], ["N", 0.8408, 0.6654, 0.9591], ["O", 0.8833, 0.9805, 0.8186], ["Ti", 0.97, 0.1619, 0.9345], ["N", 0.3627, 0.6513, 0.8523], ["O", 0.8057, 0.5475, 0.8585], ["Al", 0.9768, 0.6377, 0.6753], ["O", 0.0646, 0.9949, 0.8651], ["O", 0.6827, 0.8364, 0.8591], ["O", 0.5646, 0.6716, 0.747], ["O", 0.6028, 0.5333, 0.7021], ["O", 0.8659, 0.7878, 0.7078], ["O", 0.403, 0.2618, 0.9094], ["Ti", 0.1989, 0.929, 0.8388], ["O", 0.937, 0.5483, 0.9083], ["Al", 0.9813, 0.9489, 0.6897], ["Ti", 0.9082, 0.0032, 0.8608], ["O", 0.4009, 0.6598, 0.6518], ["O", 0.8429, 0.153, 0.9589], ["O", 0.4452, 0.3163, 0.7467], ["O", 0.2102, 0.6308, 0.9127], ["O", 0.3618, 0.8054, 0.7032], ["O", 0.1089, 0.7508, 0.8564], ["O", 0.3746, 0.5582, 0.7091], ["O", 0.3646, 0.4998, 0.9135], ["Al", 0.1242, 0.644, 0.767], ["O", 0.5697, 0.5521, 0.8308], ["O", 0.9891, 0.4821, 0.7528], ["O", 0.6144, 0.8157, 0.701], ["O", 0.8889, 0.125, 0.7677], ["N", 0.8493, 0.2028, 0.658], ["O", 0.1537, 0.9935, 0.6996], ["Al", 0.4505, 0.3625, 0.8349], ["O", 0.4867, 0.9648, 0.9589], ["O", 0.5154, 0.4751, 0.6512], ["O", 0.0755, 0.7316, 0.7072], ["O", 0.4253, 0.0663, 0.7651], ["O", 0.6605, 0.9214, 0.6506], ["O", 0.2224, 0.3873, 0.7462], ["Al", 0.6701, 0.8547, 0.8974], ["Ti", 0.3053, 0.1601, 0.7229], ["Al", 0.6894, 0.3923, 0.8793], ["O", 0.6609, 0.7934, 0.964], ["Al", 0.2068, 0.1628, 0.7915], ["O", 0.3528, 0.2194, 0.9607], ["Ti", 0.5219, 0.249, 0.7807], ["Al", 0.6797, 0.7039, 0.7161], ["Ti", 0.9275, 0.1702, 0.8062], ["Ti", 0.7775, 0.0498, 0.6829], ["Al", 0.6662, 0.4909, 0.6713]]}, "structure_after_r2scan": {"lattice_angstrom": [[9.567, 5.524, 0.0], [-9.567, 5.524, 0.0], [0.0, 0.0, 45.618]], "sites_fractional": [["Ga", 0.0026, 0.5022, 0.6135], ["Ga", 0.1653, 0.8319, 0.6155], ["Ga", 0.9922, 0.9946, 0.6169], ["Ga", 0.1679, 0.338, 0.6157], ["Ga", 0.3389, 0.6643, 0.6133], ["Ga", 0.3323, 0.168, 0.6079], ["Ga", 0.5026, 0.5037, 0.6127], ["Ga", 0.6692, 0.8477, 0.6141], ["Ga", 0.4954, 0.9922, 0.6176], ["Ga", 0.6669, 0.332, 0.6145], ["Ga", 0.8353, 0.6677, 0.6162], ["Ga", 0.8365, 0.17, 0.6181], ["N", 0.1719, 0.6685, 0.6012], ["N", 0.3315, 0.0, 0.6014], ["N", 0.1624, 0.1652, 0.6025], ["N", 0.3353, 0.4976, 0.5991], ["N", 0.4979, 0.8338, 0.5992], ["N", 0.5016, 0.3336, 0.6], ["N", 0.671, 0.6757, 0.6023], ["N", 0.8375, 0.0081, 0.6003], ["N", 0.6622, 0.162, 0.6028], ["N", 0.8323, 0.5004, 0.6003], ["N", 0.9992, 0.8328, 0.6012], ["N", 0.0022, 0.3355, 0.6008], ["Ga", 0.1676, 0.6668, 0.5583], ["Ga", 0.3336, 0.998, 0.5579], ["Ga", 0.1635, 0.1663, 0.5582], ["Ga", 0.333, 0.4997, 0.5573], ["Ga", 0.4999, 0.8337, 0.5576], ["Ga", 0.502, 0.3346, 0.557], ["Ga", 0.6685, 0.6693, 0.5587], ["Ga", 0.8341, 0.0019, 0.5583], ["Ga", 0.6662, 0.165, 0.5594], ["Ga", 0.8334, 0.5005, 0.558], ["Ga", 0.9994, 0.8332, 0.5586], ["Ga", 0.9996, 0.3329, 0.5585], ["N", 0.0, 0.5, 0.5441], ["N", 0.1667, 0.8333, 0.5441], ["N", 0.0, 0.0, 0.5441], ["N", 0.1667, 0.3333, 0.5441], ["N", 0.3333, 0.6667, 0.5441], ["N", 0.3333, 0.1667, 0.5441], ["N", 0.5, 0.5, 0.5441], ["N", 0.6667, 0.8333, 0.5441], ["N", 0.5, 0.0, 0.5441], ["N", 0.6667, 0.3333, 0.5441], ["N", 0.8333, 0.6667, 0.5441], ["N", 0.8333, 0.1667, 0.5441], ["Ga", 0.0, 0.5, 0.5012], ["Ga", 0.1667, 0.8333, 0.5012], ["Ga", 0.0, 0.0, 0.5012], ["Ga", 0.1667, 0.3333, 0.5012], ["Ga", 0.3333, 0.6667, 0.5012], ["Ga", 0.3333, 0.1667, 0.5012], ["Ga", 0.5, 0.5, 0.5012], ["Ga", 0.6667, 0.8333, 0.5012], ["Ga", 0.5, 0.0, 0.5012], ["Ga", 0.6667, 0.3333, 0.5012], ["Ga", 0.8333, 0.6667, 0.5012], ["Ga", 0.8333, 0.1667, 0.5012], ["N", 0.1667, 0.6667, 0.4872], ["N", 0.3333, 1.0, 0.4872], ["N", 0.1667, 0.1667, 0.4872], ["N", 0.3333, 0.5, 0.4872], ["N", 0.5, 0.8333, 0.4872], ["N", 0.5, 0.3333, 0.4872], ["N", 0.6667, 0.6667, 0.4872], ["N", 0.8333, 1.0, 0.4872], ["N", 0.6667, 0.1667, 0.4872], ["N", 0.8333, 0.5, 0.4872], ["N", 0.0, 0.8333, 0.4872], ["N", 1.0, 0.3333, 0.4872], ["Ga", 0.1667, 0.6667, 0.4443], ["Ga", 0.3333, 1.0, 0.4443], ["Ga", 0.1667, 0.1667, 0.4443], ["Ga", 0.3333, 0.5, 0.4443], ["Ga", 0.5, 0.8333, 0.4443], ["Ga", 0.5, 0.3333, 0.4443], ["Ga", 0.6667, 0.6667, 0.4443], ["Ga", 0.8333, 1.0, 0.4443], ["Ga", 0.6667, 0.1667, 0.4443], ["Ga", 0.8333, 0.5, 0.4443], ["Ga", 0.0, 0.8333, 0.4443], ["Ga", 1.0, 0.3333, 0.4443], ["N", 0.0, 0.5, 0.4302], ["N", 0.1667, 0.8333, 0.4302], ["N", 0.0, 0.0, 0.4302], ["N", 0.1667, 0.3333, 0.4302], ["N", 0.3333, 0.6667, 0.4302], ["N", 0.3333, 0.1667, 0.4302], ["N", 0.5, 0.5, 0.4302], ["N", 0.6667, 0.8333, 0.4302], ["N", 0.5, 0.0, 0.4302], ["N", 0.6667, 0.3333, 0.4302], ["N", 0.8333, 0.6667, 0.4302], ["N", 0.8333, 0.1667, 0.4302], ["Ga", 0.0, 0.5, 0.3873], ["Ga", 0.1667, 0.8333, 0.3873], ["Ga", 0.0, 0.0, 0.3873], ["Ga", 0.1667, 0.3333, 0.3873], ["Ga", 0.3333, 0.6667, 0.3873], ["Ga", 0.3333, 0.1667, 0.3873], ["Ga", 0.5, 0.5, 0.3873], ["Ga", 0.6667, 0.8333, 0.3873], ["Ga", 0.5, 0.0, 0.3873], ["Ga", 0.6667, 0.3333, 0.3873], ["Ga", 0.8333, 0.6667, 0.3873], ["Ga", 0.8333, 0.1667, 0.3873], ["N", 0.1667, 0.6667, 0.3733], ["N", 0.3333, 1.0, 0.3733], ["N", 0.1667, 0.1667, 0.3733], ["N", 0.3333, 0.5, 0.3733], ["N", 0.5, 0.8333, 0.3733], ["N", 0.5, 0.3333, 0.3733], ["N", 0.6667, 0.6667, 0.3733], ["N", 0.8333, 1.0, 0.3733], ["N", 0.6667, 0.1667, 0.3733], ["N", 0.8333, 0.5, 0.3733], ["N", 0.0, 0.8333, 0.3733], ["N", 1.0, 0.3333, 0.3733], ["H", 0.3333, 1.0, 0.3509], ["H", 0.1667, 0.1667, 0.3509], ["H", 0.3333, 0.5, 0.3509], ["H", 0.5, 0.8333, 0.3509], ["H", 0.6667, 0.6667, 0.3509], ["H", 0.6667, 0.1667, 0.3509], ["H", 0.8333, 0.5, 0.3509], ["H", 0.0, 0.8333, 0.3509], ["H", 1.0, 0.3333, 0.3509], ["Ga", 0.9995, 0.4987, 0.0001], ["Ga", 0.1706, 0.8321, 0.9979], ["Ga", 0.9968, 1.0, 0.9975], ["Ga", 0.1608, 0.3303, 0.9993], ["Ga", 0.3366, 0.6651, 0.0028], ["Ga", 0.333, 0.1721, 0.9996], ["Ga", 0.5016, 0.4974, 0.9998], ["Ga", 0.6641, 0.8316, 0.0038], ["Ga", 0.4993, 0.9996, 0.9994], ["Ga", 0.6663, 0.3333, 0.0026], ["Ga", 0.8349, 0.667, 0.0011], ["Ga", 0.8323, 0.1654, 0.9995], ["N", 0.1672, 0.6641, 0.0139], ["N", 0.3334, 0.0034, 0.0128], ["N", 0.1622, 0.1637, 0.0133], ["N", 0.3328, 0.4949, 0.0138], ["N", 0.4994, 0.8352, 0.0158], ["N", 0.5002, 0.3339, 0.0154], ["N", 0.6656, 0.6626, 0.0154], ["N", 0.8334, 0.0002, 0.0145], ["N", 0.666, 0.165, 0.0136], ["N", 0.8355, 0.5006, 0.0149], ["N", 0.0052, 0.8367, 0.0127], ["N", 0.9971, 0.3328, 0.0143], ["Ga", 0.1661, 0.6665, 0.0567], ["Ga", 0.3332, 0.0006, 0.056], ["Ga", 0.1656, 0.1657, 0.0562], ["Ga", 0.3333, 0.4985, 0.0567], ["Ga", 0.5, 0.8343, 0.0578], ["Ga", 0.4996, 0.3336, 0.0574], ["Ga", 0.6663, 0.6651, 0.0575], ["Ga", 0.8346, 0.0009, 0.0569], ["Ga", 0.6666, 0.1658, 0.0567], ["Ga", 0.8341, 0.5005, 0.0572], ["Ga", 0.0016, 0.8349, 0.056], ["Ga", 0.9997, 0.3334, 0.0567], ["N", 0.0, 0.5, 0.071], ["N", 0.1667, 0.8333, 0.071], ["N", 0.0, 0.0, 0.071], ["N", 0.1667, 0.3333, 0.071], ["N", 0.3333, 0.6667, 0.071], ["N", 0.3333, 0.1667, 0.071], ["N", 0.5, 0.5, 0.071], ["N", 0.6667, 0.8333, 0.071], ["N", 0.5, 0.0, 0.071], ["N", 0.6667, 0.3333, 0.071], ["N", 0.8333, 0.6667, 0.071], ["N", 0.8333, 0.1667, 0.071], ["Ga", 0.0, 0.5, 0.1139], ["Ga", 0.1667, 0.8333, 0.1139], ["Ga", 0.0, 0.0, 0.1139], ["Ga", 0.1667, 0.3333, 0.1139], ["Ga", 0.3333, 0.6667, 0.1139], ["Ga", 0.3333, 0.1667, 0.1139], ["Ga", 0.5, 0.5, 0.1139], ["Ga", 0.6667, 0.8333, 0.1139], ["Ga", 0.5, 0.0, 0.1139], ["Ga", 0.6667, 0.3333, 0.1139], ["Ga", 0.8333, 0.6667, 0.1139], ["Ga", 0.8333, 0.1667, 0.1139], ["N", 0.1667, 0.6667, 0.1279], ["N", 0.3333, 1.0, 0.1279], ["N", 0.1667, 0.1667, 0.1279], ["N", 0.3333, 0.5, 0.1279], ["N", 0.5, 0.8333, 0.1279], ["N", 0.5, 0.3333, 0.1279], ["N", 0.6667, 0.6667, 0.1279], ["N", 0.8333, 1.0, 0.1279], ["N", 0.6667, 0.1667, 0.1279], ["N", 0.8333, 0.5, 0.1279], ["N", 0.0, 0.8333, 0.1279], ["N", 1.0, 0.3333, 0.1279], ["Ga", 0.1667, 0.6667, 0.1708], ["Ga", 0.3333, 1.0, 0.1708], ["Ga", 0.1667, 0.1667, 0.1708], ["Ga", 0.3333, 0.5, 0.1708], ["Ga", 0.5, 0.8333, 0.1708], ["Ga", 0.5, 0.3333, 0.1708], ["Ga", 0.6667, 0.6667, 0.1708], ["Ga", 0.8333, 1.0, 0.1708], ["Ga", 0.6667, 0.1667, 0.1708], ["Ga", 0.8333, 0.5, 0.1708], ["Ga", 0.0, 0.8333, 0.1708], ["Ga", 1.0, 0.3333, 0.1708], ["N", 0.0, 0.5, 0.1848], ["N", 0.1667, 0.8333, 0.1848], ["N", 0.0, 0.0, 0.1848], ["N", 0.1667, 0.3333, 0.1848], ["N", 0.3333, 0.6667, 0.1848], ["N", 0.3333, 0.1667, 0.1848], ["N", 0.5, 0.5, 0.1848], ["N", 0.6667, 0.8333, 0.1848], ["N", 0.5, 0.0, 0.1848], ["N", 0.6667, 0.3333, 0.1848], ["N", 0.8333, 0.6667, 0.1848], ["N", 0.8333, 0.1667, 0.1848], ["Ga", 0.0, 0.5, 0.2277], ["Ga", 0.1667, 0.8333, 0.2277], ["Ga", 0.0, 0.0, 0.2277], ["Ga", 0.1667, 0.3333, 0.2277], ["Ga", 0.3333, 0.6667, 0.2277], ["Ga", 0.3333, 0.1667, 0.2277], ["Ga", 0.5, 0.5, 0.2277], ["Ga", 0.6667, 0.8333, 0.2277], ["Ga", 0.5, 0.0, 0.2277], ["Ga", 0.6667, 0.3333, 0.2277], ["Ga", 0.8333, 0.6667, 0.2277], ["Ga", 0.8333, 0.1667, 0.2277], ["N", 0.1667, 0.6667, 0.2418], ["N", 0.3333, 1.0, 0.2418], ["N", 0.1667, 0.1667, 0.2418], ["N", 0.3333, 0.5, 0.2418], ["N", 0.5, 0.8333, 0.2418], ["N", 0.5, 0.3333, 0.2418], ["N", 0.6667, 0.6667, 0.2418], ["N", 0.8333, 1.0, 0.2418], ["N", 0.6667, 0.1667, 0.2418], ["N", 0.8333, 0.5, 0.2418], ["N", 0.0, 0.8333, 0.2418], ["N", 1.0, 0.3333, 0.2418], ["H", 0.3333, 1.0, 0.2641], ["H", 0.1667, 0.1667, 0.2641], ["H", 0.3333, 0.5, 0.2641], ["H", 0.5, 0.8333, 0.2641], ["H", 0.6667, 0.6667, 0.2641], ["H", 0.6667, 0.1667, 0.2641], ["H", 0.8333, 0.5, 0.2641], ["H", 0.0, 0.8333, 0.2641], ["H", 1.0, 0.3333, 0.2641], ["O", 0.6733, 0.0915, 0.7046], ["Ti", 0.4626, 0.7651, 0.7364], ["O", 0.9359, 0.0602, 0.7088], ["N", 0.4939, 0.7937, 0.9119], ["O", 0.5002, 0.4922, 0.9573], ["Al", 0.8187, 0.8203, 0.9465], ["O", 0.3067, 0.3191, 0.8572], ["Al", 0.5227, 0.3429, 0.9405], ["N", 0.1394, 0.292, 0.7997], ["O", 0.541, 0.836, 0.8062], ["Al", 0.839, 0.3578, 0.6697], ["O", 0.919, 0.9043, 0.7626], ["O", 0.9739, 0.4953, 0.9592], ["N", 0.3085, 0.8718, 0.8171], ["Al", 0.9376, 0.9028, 0.8011], ["Al", 0.5575, 0.0924, 0.7334], ["Ti", 0.2196, 0.6818, 0.8348], ["N", 0.1351, 0.3123, 0.9583], ["O", 0.8575, 0.7341, 0.8111], ["Al", 0.3465, 0.6386, 0.8929], ["O", 0.5704, 0.329, 0.8524], ["N", 0.3929, 0.257, 0.803], ["Ti", 0.2277, 0.4598, 0.7798], ["Ti", 0.522, 0.6681, 0.938], ["O", 0.8619, 0.2991, 0.8157], ["O", 0.3356, 0.3035, 0.6971], ["Al", 0.9435, 0.7675, 0.7475], ["Ti", 0.8291, 0.4472, 0.7404], ["Al", 0.0551, 0.5122, 0.9245], ["O", 0.9413, 0.9657, 0.6551], ["Ti", 0.3634, 0.4615, 0.676], ["O", 0.3801, 0.6811, 0.9628], ["Ti", 0.8209, 0.5201, 0.9427], ["O", 0.0559, 0.5209, 0.8589], ["Al", 0.7066, 0.2902, 0.8299], ["O", 0.1664, 0.1302, 0.7515], ["O", 0.9919, 0.344, 0.9086], ["O", 0.4091, 0.0737, 0.7107], ["O", 0.9757, 0.2125, 0.8548], ["O", 0.8313, 0.6391, 0.657], ["O", 0.4128, 0.9243, 0.6548], ["O", 0.674, 0.2705, 0.7463], ["O", 0.2083, 0.3744, 0.6544], ["O", 0.6939, 0.4139, 0.8038], ["O", 0.8388, 0.03, 0.9016], ["O", 0.7059, 0.748, 0.9156], ["Ti", 0.2804, 0.3309, 0.9349], ["Ti", 0.5441, 0.7296, 0.8348], ["Al", 0.9502, 0.3424, 0.87], ["O", 0.5814, 0.134, 0.8121], ["Ti", 0.4294, 0.4776, 0.7414], ["O", 0.8092, 0.5914, 0.7503], ["Ti", 0.2606, 0.1806, 0.8815], ["O", 0.1278, 0.8072, 0.6548], ["Al", 0.9791, 0.6204, 0.871], ["O", 0.7758, 0.3108, 0.8683], ["O", 0.9576, 0.9881, 0.9566], ["O", 0.1237, 0.0059, 0.8075], ["O", 0.8505, 0.4746, 0.6985], ["O", 0.68, 0.3506, 0.6555], ["O", 0.1431, 0.2015, 0.9105], ["O", 0.0923, 0.7824, 0.7626], ["Al", 0.7367, 0.5745, 0.8232], ["Ti", 0.4766, 0.9645, 0.7949], ["O", 0.5448, 0.9396, 0.753], ["O", 0.2995, 0.6769, 0.7549], ["Ti", 0.3587, 0.8177, 0.9421], ["O", 0.6669, 0.4431, 0.9146], ["O", 0.9889, 0.5078, 0.6536], ["O", 0.4092, 0.5111, 0.7814], ["O", 0.6645, 0.3562, 0.9626], ["Al", 0.9798, 0.0744, 0.7465], ["O", 0.2066, 0.8087, 0.9595], ["Ti", 0.4915, 0.8166, 0.6727], ["O", 0.3185, 0.065, 0.8635], ["Ti", 0.2577, 0.8884, 0.6892], ["O", 0.163, 0.5848, 0.8002], ["N", 0.8404, 0.6745, 0.9596], ["O", 0.8834, 0.008, 0.8196], ["Ti", 0.973, 0.1811, 0.9344], ["N", 0.3668, 0.6655, 0.8528], ["O", 0.8099, 0.5667, 0.8584], ["Al", 0.989, 0.6461, 0.6748], ["O", 0.0623, 0.0148, 0.8663], ["O", 0.687, 0.8541, 0.8598], ["O", 0.5791, 0.686, 0.7455], ["O", 0.6179, 0.5403, 0.7041], ["O", 0.8827, 0.7932, 0.7108], ["O", 0.4019, 0.2735, 0.9096], ["Ti", 0.2069, 0.9448, 0.8369], ["O", 0.9423, 0.5701, 0.9081], ["Al", 0.9903, 0.952, 0.6902], ["Ti", 0.9128, 0.0309, 0.8618], ["O", 0.3981, 0.6566, 0.6515], ["O", 0.8439, 0.165, 0.9593], ["O", 0.4513, 0.316, 0.7464], ["O", 0.2159, 0.648, 0.9131], ["O", 0.3878, 0.8241, 0.7041], ["O", 0.114, 0.7701, 0.8551], ["O", 0.3943, 0.5801, 0.7064], ["O", 0.3671, 0.5131, 0.914], ["Al", 0.1321, 0.6528, 0.7654], ["O", 0.5698, 0.5632, 0.8314], ["O", 0.9987, 0.4881, 0.7527], ["O", 0.6403, 0.8294, 0.6978], ["O", 0.9023, 0.1461, 0.7675], ["N", 0.8521, 0.2069, 0.6586], ["O", 0.1667, 0.0027, 0.6975], ["Al", 0.4542, 0.3729, 0.8349], ["O", 0.4889, 0.9731, 0.9594], ["O", 0.519, 0.4828, 0.6523], ["O", 0.1132, 0.7325, 0.7039], ["O", 0.4363, 0.0745, 0.7666], ["O", 0.655, 0.9335, 0.649], ["O", 0.2399, 0.4008, 0.7429], ["Al", 0.6744, 0.8731, 0.8978], ["Ti", 0.3113, 0.167, 0.722], ["Al", 0.6955, 0.4105, 0.8791], ["O", 0.6647, 0.8021, 0.9645], ["Al", 0.2131, 0.177, 0.7905], ["O", 0.3559, 0.2305, 0.961], ["Ti", 0.5293, 0.2596, 0.7813], ["Al", 0.6924, 0.7148, 0.7149], ["Ti", 0.9416, 0.1989, 0.8055], ["Ti", 0.7818, 0.0526, 0.6834], ["Al", 0.6706, 0.4959, 0.6721]]}, "definitions": "The barrier for holes is the channel's valence edge less the insulator's, and that for electrons is the insulator's conduction edge less the channel's. By our own rule, the glass's valence edge passes over one filled level for every 20 anions, which in oxides usually puts it 0.2 to 0.7 eV under the highest, and with nitrogen can put it further. Its conduction edge passes over up to as many empty levels that are spread over fewer than ten atoms.", "run_times": ["r²SCAN and HSE06 on the channel's crystal (4 atoms): 11 s on 16 vCPUs (Intel Xeon).", "melt, quench and vibrations of the glass with PET-MAD, 6 runs (112 atoms): 2,227 to 2,305 s each on 4 vCPUs (AMD EPYC).", "r²SCAN relaxation of the glass in the DFT code, 6 runs (112 atoms): 220 to 938 s each on 16 vCPUs (AMD EPYC).", "levels of the glass in the DFT code, once with HSE06 and twice with dielectric-dependent PBE0, 6 runs (112 atoms): 280 to 652 s each on 16 vCPUs (AMD EPYC).", "melt and quench of the insulator on the channel with PET-MAD, 10 runs (294 atoms): 1,378 to 2,989 s each on 16 vCPUs (AMD EPYC).", "r²SCAN relaxation of the stack in the DFT code, 10 runs (384 atoms): 382 to 1,257 s each on 16 vCPUs (AMD EPYC, Intel Xeon)."]}